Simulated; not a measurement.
{"material": "amorphous Ge₀.₉Si₀.₁O₂ on Ge", "family": "amorphous insulators on silicon, germanium and other cubic channels", "design": {"channel": "Ge", "host": "Ge", "guest": "Si", "share": 0.1, "nitrogen": 0}, "what": "one periodic stack of amorphous Ge₀.₉Si₀.₁O₂ and Ge(001), with two interfaces", "formula": "Ge130O110Si5", "method": "A stack is periodic, with two abrupt interfaces on Ge(001), and has no native oxide, interlayer, hydrogen or fixed charge. The insulator has just enough extra anions to take the electrons of the faces' cut bonds. The insulator was melted and quenched between the faces by the learned potential PET-MAD, with every mass set to 25 u, under restraints that keep the channel whole, its back bonds free of anions, the anions apart and the film unpolarised. Then r²SCAN relaxed it for up to about eight steps at one k-point, with the channel's inner planes held, and lined up the two sides by the potentials at their atoms. The insulator's edges are medians over 6 cells of the glass alone, which PET-MAD quenched and r²SCAN relaxed. They are from PBE0 with 1/ε∞ of exact exchange, in one snapshot of PET-MAD's zero-point and 300 K vibrations. The channel's edges are HSE06's at r²SCAN's lattice, with the valence edge raised as spin–orbit coupling raises r²SCAN's. The code is our DFT code, but for the channel's lattice and spin–orbit shift and the glass's ε∞, which are VASP's.", "check_against_measurements": {"summary": "This method failed its check, against internal photoemission from one group on 12 channels and photoemission from seven groups on silicon. Between channels, a change in the insulator's conduction edge over the channel's valence edge was 0.68 eV off (root mean square), where 0.5 was allowed and predicting no change gives 0.70. A change of insulator was 0.69 eV off for electrons, against 0.64, and 0.87 for holes, against 0.92. Without silica, both were about twice as far off as predicting no change. Against internal photoemission, the conduction edges of insulators other than silica lay 0.5 eV too low on silicon, on average, and 0.5 eV too high on germanium. Barriers for holes were 0.7 eV too high on average, and Al₂O₃'s and HfO₂'s on silicon 0.9 to 2.3 eV too high. Nine of the alloy channels weren't compared, SiGe among them. The channel's gap, which the barrier for electrons subtracts, is unchecked, as are the density, the permittivity and the bonds.", "properties": {}}, "caveats": ["The potential feels no long-range field, and it sets where the ions near the interface end up, and so the interface's dipole. Melting eight pairs again in r²SCAN moved their mean barriers by up to 0.7 eV, and the standard errors leave that out.", "A stack has a gap if r²SCAN gives it over 0.3 eV at its one k-point. The others are averaged in, and the mean is unsound if they are the majority.", "By our own rule, a cell is partly crystallised if its cations' strongest Bragg peak is over half a perfect crystal's. Glassy ones have 0.15 to 0.4 of it, and some lie between.", "The hybrid's gaps of these glasses can miss those of real films by about 2 eV either way. Silica's is 9.9 eV against a measured 8.9 (Afanas'ev and Stesmans, 2000)."], "this_stack": {"electron_barrier_ev": 0.664, "hole_barrier_ev": 5.981, "r2scan_gap_at_one_k_point_ev": 0.26}, "mean_of_all_stacks": {"electron_barrier_ev": 1.56, "hole_barrier_ev": 5.084, "percent_with_a_gap": 50.0}, "partly_crystallised": false, "strongest_bragg_peak_of_the_cations": 0.164, "mean_atom_of_the_channel_faces": {"bonds_to_insulator_anions": 2.062, "bonds_to_insulator_cations": 0.0, "bonds_along_the_face": 0.0, "share_with_under_four_bonds": 0.0}, "largest_force_left_ev_angstrom": 0.059, "quench_ps": 14.7, "structure_from_learned_potential": {"lattice_angstrom": [[11.361, 0.0, 0.0], [0.0, 11.361, 0.0], [0.0, 0.0, 34.777]], "sites_fractional": [["Ge", 0.0312, 0.01, 0.4072], ["Ge", 0.2296, 0.2248, 0.4066], ["Ge", 0.0049, 0.4912, 0.4117], ["Ge", 0.2163, 0.7133, 0.4101], ["Ge", 0.5178, 0.9972, 0.4086], ["Ge", 0.7782, 0.2745, 0.4042], ["Ge", 0.5251, 0.5187, 0.4066], ["Ge", 0.7353, 0.7241, 0.4099], ["Ge", 0.1243, 0.3704, 0.3677], ["Ge", 0.3838, 0.1233, 0.3692], ["Ge", 0.1346, 0.8692, 0.3669], ["Ge", 0.3732, 0.6232, 0.3695], ["Ge", 0.6275, 0.3746, 0.3659], ["Ge", 0.8787, 0.1171, 0.3689], ["Ge", 0.6285, 0.864, 0.3676], ["Ge", 0.8823, 0.6199, 0.3698], ["Ge", 0.9984, 0.2474, 0.3272], ["Ge", 0.2567, 1.0, 0.3275], ["Ge", 0.999, 0.7512, 0.3279], ["Ge", 0.2511, 0.4972, 0.328], ["Ge", 0.4992, 0.251, 0.3272], ["Ge", 0.7498, 0.9962, 0.3282], ["Ge", 0.4958, 0.748, 0.3273], ["Ge", 0.7532, 0.5029, 0.3272], ["Ge", 0.125, 0.125, 0.2858], ["Ge", 0.375, 0.375, 0.2858], ["Ge", 0.125, 0.625, 0.2858], ["Ge", 0.375, 0.875, 0.2858], ["Ge", 0.625, 0.125, 0.2858], ["Ge", 0.875, 0.375, 0.2858], ["Ge", 0.625, 0.625, 0.2858], ["Ge", 0.875, 0.875, 0.2858], ["Ge", 0.0, 0.0, 0.245], ["Ge", 0.25, 0.25, 0.245], ["Ge", 0.0, 0.5, 0.245], ["Ge", 0.25, 0.75, 0.245], ["Ge", 0.5, 0.0, 0.245], ["Ge", 0.75, 0.25, 0.245], ["Ge", 0.5, 0.5, 0.245], ["Ge", 0.75, 0.75, 0.245], ["Ge", 0.125, 0.375, 0.2042], ["Ge", 0.375, 0.125, 0.2042], ["Ge", 0.125, 0.875, 0.2042], ["Ge", 0.375, 0.625, 0.2042], ["Ge", 0.625, 0.375, 0.2042], ["Ge", 0.875, 0.125, 0.2042], ["Ge", 0.625, 0.875, 0.2042], ["Ge", 0.875, 0.625, 0.2042], ["Ge", 0.0, 0.25, 0.1633], ["Ge", 0.25, 0.0, 0.1633], ["Ge", 0.0, 0.75, 0.1633], ["Ge", 0.25, 0.5, 0.1633], ["Ge", 0.5, 0.25, 0.1633], ["Ge", 0.75, 0.0, 0.1633], ["Ge", 0.5, 0.75, 0.1633], ["Ge", 0.75, 0.5, 0.1633], ["Ge", 0.125, 0.125, 0.1225], ["Ge", 0.375, 0.375, 0.1225], ["Ge", 0.125, 0.625, 0.1225], ["Ge", 0.375, 0.875, 0.1225], ["Ge", 0.625, 0.125, 0.1225], ["Ge", 0.875, 0.375, 0.1225], ["Ge", 0.625, 0.625, 0.1225], ["Ge", 0.875, 0.875, 0.1225], ["Ge", 0.0039, 0.9974, 0.0776], ["Ge", 0.2455, 0.2524, 0.0841], ["Ge", 0.9985, 0.5073, 0.0796], ["Ge", 0.2504, 0.748, 0.0799], ["Ge", 0.501, 0.9982, 0.0834], ["Ge", 0.7564, 0.2497, 0.0818], ["Ge", 0.5003, 0.5037, 0.0823], ["Ge", 0.7504, 0.7575, 0.0784], ["Ge", 0.1348, 0.3814, 0.0425], ["Ge", 0.3774, 0.1299, 0.0484], ["Ge", 0.1404, 0.8757, 0.0357], ["Ge", 0.3745, 0.6197, 0.0391], ["Ge", 0.6406, 0.3904, 0.0449], ["Ge", 0.8754, 0.1287, 0.0373], ["Ge", 0.6212, 0.8894, 0.0377], ["Ge", 0.8824, 0.6403, 0.0362], ["Ge", 0.993, 0.2789, 0.0022], ["Ge", 0.2799, 0.0125, 0.0002], ["Ge", 0.0327, 0.74, 0.9921], ["Ge", 0.2953, 0.4535, 0.0003], ["Ge", 0.5085, 0.258, 0.0142], ["Ge", 0.705, 0.0565, 0.9973], ["Ge", 0.5103, 0.7395, 0.0007], ["Ge", 0.7324, 0.531, 0.9992], ["O", 0.4614, 0.4564, 0.4483], ["Ge", 0.207, 0.6057, 0.5544], ["O", 0.1091, 0.9168, 0.789], ["O", 0.0712, 0.9017, 0.8752], ["Ge", 0.7967, 0.1365, 0.8272], ["O", 0.6011, 0.1675, 0.9847], ["O", 0.7503, 0.5111, 0.9488], ["O", 0.3067, 0.172, 0.6335], ["O", 0.1804, 0.7581, 0.5475], ["Ge", 0.4674, 0.6961, 0.5409], ["O", 0.8799, 0.9508, 0.7046], ["O", 0.7388, 0.0909, 0.7836], ["O", 0.6269, 0.6432, 0.9939], ["O", 0.4113, 0.4802, 0.7868], ["Ge", 0.7526, 0.0336, 0.5406], ["O", 0.0435, 0.2782, 0.9535], ["O", 0.1268, 0.6231, 0.9817], ["Ge", 0.7106, 0.9903, 0.9041], ["O", 0.2858, 0.2968, 0.4477], ["O", 0.4059, 0.9253, 0.4354], ["O", 0.6618, 0.1433, 0.5208], ["O", 0.9407, 0.7509, 0.8289], ["O", 0.7192, 0.101, 0.8686], ["Ge", 0.1465, 0.5479, 0.9312], ["O", 0.8259, 0.8933, 0.8919], ["O", 0.6087, 0.8209, 0.6236], ["O", 0.4211, 0.9559, 0.6515], ["O", 0.452, 0.1623, 0.6953], ["O", 0.4029, 0.479, 0.6404], ["Ge", 0.296, 0.3785, 0.7908], ["Ge", 0.2388, 0.1278, 0.5904], ["O", 0.2523, 0.9721, 0.5939], ["O", 0.6451, 0.9922, 0.7174], ["O", 0.6562, 0.3486, 0.6501], ["O", 0.8394, 0.0748, 0.581], ["O", 0.5141, 0.3492, 0.5788], ["Ge", 0.4399, 0.1087, 0.6486], ["Si", 0.4459, 0.5868, 0.6675], ["Ge", 0.7311, 0.6042, 0.6757], ["O", 0.6671, 0.2615, 0.7289], ["O", 0.2944, 0.0246, 0.7455], ["O", 0.626, 0.6226, 0.4265], ["O", 0.1739, 0.4061, 0.6603], ["O", 0.9755, 0.3163, 0.5324], ["O", 0.9347, 0.062, 0.8215], ["Si", 0.9137, 0.3576, 0.8567], ["O", 0.9902, 0.5392, 0.9287], ["Ge", 0.6757, 0.8021, 0.5788], ["O", 0.5845, 0.59, 0.665], ["Ge", 0.638, 0.1199, 0.7474], ["Ge", 0.9305, 0.0911, 0.6927], ["O", 0.9381, 0.4189, 0.6077], ["O", 0.3397, 0.1609, 0.5533], ["O", 0.5886, 0.6388, 0.7545], ["Ge", 0.4387, 0.5994, 0.7565], ["Ge", 0.9584, 0.7875, 0.5621], ["O", 0.4095, 0.3498, 0.9891], ["Ge", 0.2804, 0.7512, 0.8803], ["O", 0.1764, 0.0981, 0.9752], ["O", 0.402, 0.9938, 0.9684], ["O", 0.1554, 0.4453, 0.7923], ["O", 0.8443, 0.992, 0.5029], ["O", 0.3618, 0.5881, 0.5444], ["O", 0.3036, 0.2819, 0.751], ["Ge", 0.1118, 0.1541, 0.9337], ["O", 0.7459, 0.7483, 0.6929], ["Ge", 0.6653, 0.7304, 0.7868], ["Ge", 0.1821, 0.329, 0.8692], ["O", 0.02, 0.4042, 0.7179], ["O", 0.3656, 0.7258, 0.7731], ["O", 0.979, 0.4521, 0.4605], ["O", 0.7566, 0.0214, 0.951], ["O", 0.8239, 0.2874, 0.8277], ["O", 0.0404, 0.2945, 0.8511], ["Ge", 0.4572, 0.8286, 0.6278], ["O", 0.3814, 0.3721, 0.5116], ["O", 0.0889, 0.1517, 0.5836], ["O", 0.2497, 0.4539, 0.9527], ["O", 0.7493, 0.2562, 0.4543], ["O", 0.2093, 0.2044, 0.8991], ["O", 0.3376, 0.9322, 0.8154], ["Ge", 0.271, 0.8785, 0.5561], ["O", 0.8626, 0.3429, 0.9002], ["O", 0.0028, 0.6555, 0.5831], ["Ge", 0.0714, 0.8238, 0.8325], ["O", 0.2622, 0.3568, 0.5835], ["O", 0.2083, 0.6844, 0.9171], ["Ge", 0.3809, 0.1546, 0.7398], ["Ge", 0.0322, 0.073, 0.7839], ["O", 0.1117, 0.6092, 0.4228], ["Ge", 0.9929, 0.4578, 0.5093], ["Ge", 0.6373, 0.1663, 0.4718], ["Ge", 0.3609, 0.8466, 0.4749], ["O", 0.8239, 0.8102, 0.5853], ["O", 0.4745, 0.7641, 0.4965], ["O", 0.9978, 0.9172, 0.447], ["O", 0.131, 0.1171, 0.426], ["Ge", 0.9662, 0.9156, 0.9124], ["O", 0.6452, 0.9263, 0.5506], ["O", 0.7449, 0.2927, 0.5761], ["O", 0.9838, 0.8198, 0.9508], ["O", 0.4681, 0.7652, 0.9524], ["O", 0.1744, 0.4727, 0.8849], ["O", 0.6086, 0.6754, 0.5584], ["O", 0.3978, 0.5633, 0.7103], ["Ge", 0.9369, 0.569, 0.6191], ["O", 0.2982, 0.3125, 0.8358], ["O", 0.9199, 0.4961, 0.8462], ["O", 0.7925, 0.6098, 0.6293], ["O", 0.8804, 0.3859, 0.3978], ["O", 0.6281, 0.0415, 0.4422], ["O", 0.4139, 0.717, 0.8568], ["O", 0.7791, 0.4764, 0.7013], ["O", 0.0316, 0.9155, 0.5772], ["O", 0.4993, 0.2291, 0.4652], ["Ge", 0.8822, 0.4367, 0.9393], ["Ge", 0.9827, 0.0478, 0.5988], ["O", 0.5685, 0.8302, 0.8087], ["Ge", 0.7443, 0.3267, 0.691], ["O", 0.1554, 0.572, 0.7202], ["O", 0.8521, 0.2183, 0.6804], ["O", 0.7701, 0.8236, 0.7662], ["Ge", 0.2634, 0.4515, 0.6229], ["O", 0.9494, 0.5836, 0.771], ["O", 0.9488, 0.7692, 0.5124], ["O", 0.7775, 0.7919, 0.4541], ["Ge", 0.8896, 0.8661, 0.4779], ["Si", 0.4077, 0.3383, 0.4675], ["O", 0.0015, 0.0557, 0.6492], ["O", 0.1971, 0.7399, 0.8367], ["O", 0.7372, 0.6318, 0.8171], ["O", 0.9915, 0.064, 0.9229], ["O", 0.5633, 0.1413, 0.6197], ["O", 0.0124, 0.5796, 0.6622], ["O", 0.307, 0.939, 0.5119], ["O", 0.5635, 0.946, 0.9034], ["Ge", 0.6226, 0.2815, 0.6067], ["Ge", 0.419, 0.7987, 0.8139], ["O", 0.8818, 0.3818, 0.988], ["O", 0.3178, 0.8903, 0.9001], ["O", 0.8631, 0.5061, 0.5353], ["Ge", 0.7537, 0.8781, 0.7194], ["Ge", 0.4403, 0.9005, 0.9302], ["O", 0.173, 0.1153, 0.801], ["Ge", 0.8887, 0.6113, 0.816], ["Si", 0.2441, 0.9947, 0.788], ["Ge", 0.3841, 0.3087, 0.5562], ["O", 0.3923, 0.712, 0.6512], ["O", 0.4081, 0.8106, 0.576], ["O", 0.1292, 0.524, 0.5214], ["O", 0.5015, 0.1324, 0.7703], ["Ge", 0.0683, 0.5, 0.7557], ["O", 0.0112, 0.1205, 0.7368], ["O", 0.2524, 0.7532, 0.4584], ["Ge", 0.8688, 0.3751, 0.5646], ["Si", 0.0915, 0.489, 0.6869], ["O", 0.2029, 0.5801, 0.6039]]}, "structure_after_r2scan": {"lattice_angstrom": [[11.361, 0.0, 0.0], [0.0, 11.361, 0.0], [0.0, 0.0, 34.777]], "sites_fractional": [["Ge", 0.0251, 0.0122, 0.4074], ["Ge", 0.2195, 0.2287, 0.4048], ["Ge", 0.9906, 0.5005, 0.4103], ["Ge", 0.2136, 0.7127, 0.4073], ["Ge", 0.5066, 0.0022, 0.4057], ["Ge", 0.7797, 0.278, 0.4064], ["Ge", 0.5215, 0.5215, 0.4051], ["Ge", 0.7243, 0.73, 0.4077], ["Ge", 0.1139, 0.3754, 0.3676], ["Ge", 0.3776, 0.131, 0.3682], ["Ge", 0.1285, 0.8713, 0.3673], ["Ge", 0.3702, 0.6222, 0.368], ["Ge", 0.6311, 0.3786, 0.367], ["Ge", 0.8718, 0.1184, 0.37], ["Ge", 0.62, 0.8681, 0.3663], ["Ge", 0.8724, 0.6257, 0.3692], ["Ge", 0.9957, 0.2456, 0.3269], ["Ge", 0.2547, 0.9995, 0.3271], ["Ge", 0.9974, 0.7503, 0.3272], ["Ge", 0.2478, 0.4939, 0.327], ["Ge", 0.5023, 0.2535, 0.3268], ["Ge", 0.7484, 0.9967, 0.3274], ["Ge", 0.4934, 0.7465, 0.3261], ["Ge", 0.7524, 0.5037, 0.326], ["Ge", 0.125, 0.125, 0.2858], ["Ge", 0.375, 0.375, 0.2858], ["Ge", 0.125, 0.625, 0.2858], ["Ge", 0.375, 0.875, 0.2858], ["Ge", 0.625, 0.125, 0.2858], ["Ge", 0.875, 0.375, 0.2858], ["Ge", 0.625, 0.625, 0.2858], ["Ge", 0.875, 0.875, 0.2858], ["Ge", 0.0, 0.0, 0.245], ["Ge", 0.25, 0.25, 0.245], ["Ge", 0.0, 0.5, 0.245], ["Ge", 0.25, 0.75, 0.245], ["Ge", 0.5, 0.0, 0.245], ["Ge", 0.75, 0.25, 0.245], ["Ge", 0.5, 0.5, 0.245], ["Ge", 0.75, 0.75, 0.245], ["Ge", 0.125, 0.375, 0.2042], ["Ge", 0.375, 0.125, 0.2042], ["Ge", 0.125, 0.875, 0.2042], ["Ge", 0.375, 0.625, 0.2042], ["Ge", 0.625, 0.375, 0.2042], ["Ge", 0.875, 0.125, 0.2042], ["Ge", 0.625, 0.875, 0.2042], ["Ge", 0.875, 0.625, 0.2042], ["Ge", 0.0, 0.25, 0.1633], ["Ge", 0.25, 0.0, 0.1633], ["Ge", 0.0, 0.75, 0.1633], ["Ge", 0.25, 0.5, 0.1633], ["Ge", 0.5, 0.25, 0.1633], ["Ge", 0.75, 0.0, 0.1633], ["Ge", 0.5, 0.75, 0.1633], ["Ge", 0.75, 0.5, 0.1633], ["Ge", 0.125, 0.125, 0.1225], ["Ge", 0.375, 0.375, 0.1225], ["Ge", 0.125, 0.625, 0.1225], ["Ge", 0.375, 0.875, 0.1225], ["Ge", 0.625, 0.125, 0.1225], ["Ge", 0.875, 0.375, 0.1225], ["Ge", 0.625, 0.625, 0.1225], ["Ge", 0.875, 0.875, 0.1225], ["Ge", 0.0029, 0.9947, 0.0785], ["Ge", 0.2439, 0.2534, 0.0844], ["Ge", 0.998, 0.507, 0.0798], ["Ge", 0.2505, 0.7453, 0.0805], ["Ge", 0.4968, 0.9999, 0.0829], ["Ge", 0.7564, 0.249, 0.0817], ["Ge", 0.5004, 0.5016, 0.0831], ["Ge", 0.7485, 0.7576, 0.0785], ["Ge", 0.1313, 0.3789, 0.042], ["Ge", 0.3705, 0.1305, 0.0466], ["Ge", 0.1365, 0.87, 0.0363], ["Ge", 0.3714, 0.613, 0.0398], ["Ge", 0.6358, 0.3858, 0.0447], ["Ge", 0.8703, 0.1196, 0.0374], ["Ge", 0.6136, 0.8861, 0.0374], ["Ge", 0.8768, 0.6354, 0.0361], ["Ge", 0.9906, 0.2671, 0.0045], ["Ge", 0.2714, 0.0053, 1.0], ["Ge", 0.024, 0.7367, 0.9933], ["Ge", 0.2914, 0.45, 0.9997], ["Ge", 0.5038, 0.2561, 0.0131], ["Ge", 0.6973, 0.051, 0.9974], ["Ge", 0.505, 0.732, 0.0019], ["Ge", 0.7238, 0.529, 0.9999], ["O", 0.4578, 0.4581, 0.4468], ["Ge", 0.1784, 0.6154, 0.5505], ["O", 0.0865, 0.9083, 0.7877], ["O", 0.0459, 0.8814, 0.8737], ["Ge", 0.7723, 0.1257, 0.8273], ["O", 0.5968, 0.1639, 0.9839], ["O", 0.7384, 0.4955, 0.95], ["O", 0.2768, 0.1775, 0.6294], ["O", 0.1481, 0.7673, 0.5451], ["Ge", 0.4417, 0.7027, 0.5381], ["O", 0.8554, 0.9454, 0.7051], ["O", 0.7136, 0.0871, 0.7828], ["O", 0.6281, 0.6472, 0.9911], ["O", 0.3794, 0.472, 0.7839], ["Ge", 0.7286, 0.0362, 0.5383], ["O", 0.0504, 0.2579, 0.957], ["O", 0.116, 0.6195, 0.9806], ["Ge", 0.6933, 0.9763, 0.9047], ["O", 0.2703, 0.3094, 0.4454], ["O", 0.391, 0.9396, 0.434], ["O", 0.6355, 0.143, 0.5191], ["O", 0.9344, 0.7261, 0.8179], ["O", 0.6948, 0.0832, 0.8675], ["Ge", 0.1322, 0.5395, 0.9323], ["O", 0.8077, 0.8798, 0.8913], ["O", 0.5779, 0.8287, 0.6224], ["O", 0.3834, 0.958, 0.6478], ["O", 0.4205, 0.158, 0.6919], ["O", 0.3764, 0.4842, 0.6382], ["Ge", 0.2667, 0.3679, 0.7885], ["Ge", 0.2059, 0.1353, 0.5865], ["O", 0.2198, 0.9803, 0.5891], ["O", 0.6209, 0.9817, 0.7164], ["O", 0.6272, 0.3413, 0.6485], ["O", 0.808, 0.0789, 0.5806], ["O", 0.4817, 0.3497, 0.5788], ["Ge", 0.4074, 0.1096, 0.6447], ["Si", 0.4171, 0.5894, 0.6664], ["Ge", 0.7045, 0.5961, 0.6735], ["O", 0.6371, 0.2512, 0.7269], ["O", 0.2664, 0.0161, 0.7431], ["O", 0.6197, 0.6265, 0.4257], ["O", 0.1486, 0.4167, 0.6566], ["O", 0.9319, 0.3345, 0.5229], ["O", 0.9091, 0.05, 0.8197], ["Si", 0.8926, 0.3453, 0.8584], ["O", 0.9771, 0.5242, 0.9299], ["Ge", 0.6483, 0.8042, 0.5783], ["O", 0.5559, 0.5919, 0.6661], ["Ge", 0.6126, 0.1097, 0.7463], ["Ge", 0.9039, 0.0856, 0.6922], ["O", 0.9155, 0.417, 0.6024], ["O", 0.3048, 0.1694, 0.5492], ["O", 0.5622, 0.6252, 0.7546], ["Ge", 0.4101, 0.5931, 0.7551], ["Ge", 0.9274, 0.7913, 0.5623], ["O", 0.4057, 0.3479, 0.9872], ["Ge", 0.2647, 0.7434, 0.8803], ["O", 0.1642, 0.0408, 0.9651], ["O", 0.3994, 0.982, 0.9705], ["O", 0.1243, 0.4295, 0.7881], ["O", 0.8286, 0.9978, 0.5028], ["O", 0.3314, 0.5989, 0.5381], ["O", 0.278, 0.2729, 0.7484], ["Ge", 0.0984, 0.1341, 0.9322], ["O", 0.7308, 0.7406, 0.6893], ["Ge", 0.639, 0.7202, 0.7861], ["Ge", 0.1611, 0.318, 0.8689], ["O", 0.9933, 0.3904, 0.7124], ["O", 0.3405, 0.7206, 0.7716], ["O", 0.9337, 0.5308, 0.4593], ["O", 0.7451, 0.0124, 0.9503], ["O", 0.8009, 0.2759, 0.8297], ["O", 0.0199, 0.289, 0.8487], ["Ge", 0.426, 0.8308, 0.6253], ["O", 0.368, 0.3815, 0.5092], ["O", 0.0547, 0.1594, 0.5827], ["O", 0.2471, 0.4559, 0.9518], ["O", 0.7291, 0.2642, 0.4553], ["O", 0.1891, 0.1899, 0.8961], ["O", 0.3173, 0.9299, 0.8131], ["Ge", 0.2435, 0.8849, 0.5521], ["O", 0.8541, 0.3238, 0.9027], ["O", 0.9775, 0.662, 0.5838], ["Ge", 0.0532, 0.8083, 0.8308], ["O", 0.2349, 0.3661, 0.58], ["O", 0.1777, 0.6764, 0.9128], ["Ge", 0.3533, 0.145, 0.7368], ["Ge", 0.0076, 0.0631, 0.7827], ["O", 0.1151, 0.6021, 0.419], ["Ge", 0.9508, 0.4852, 0.5055], ["Ge", 0.6172, 0.1709, 0.4695], ["Ge", 0.3471, 0.8543, 0.4716], ["O", 0.7951, 0.8044, 0.5881], ["O", 0.4624, 0.7794, 0.496], ["O", 0.9914, 0.923, 0.4491], ["O", 0.1282, 0.1169, 0.4256], ["Ge", 0.9465, 0.9049, 0.9127], ["O", 0.6246, 0.9257, 0.5486], ["O", 0.7144, 0.2987, 0.5734], ["O", 0.9661, 0.8141, 0.9519], ["O", 0.448, 0.7503, 0.9541], ["O", 0.1568, 0.4598, 0.8854], ["O", 0.577, 0.6773, 0.5595], ["O", 0.3647, 0.5646, 0.7086], ["Ge", 0.9058, 0.5657, 0.6154], ["O", 0.2731, 0.3042, 0.8334], ["O", 0.8864, 0.4864, 0.8502], ["O", 0.7581, 0.5937, 0.6263], ["O", 0.9105, 0.3554, 0.4118], ["O", 0.6168, 0.0469, 0.4398], ["O", 0.397, 0.7102, 0.8554], ["O", 0.7484, 0.4679, 0.6996], ["O", 0.999, 0.9195, 0.5774], ["O", 0.4767, 0.2285, 0.4641], ["Ge", 0.8701, 0.422, 0.9413], ["Ge", 0.9513, 0.052, 0.5979], ["O", 0.543, 0.824, 0.8056], ["Ge", 0.7143, 0.3183, 0.6894], ["O", 0.1105, 0.5695, 0.7195], ["O", 0.8227, 0.2105, 0.6793], ["O", 0.7447, 0.8087, 0.7637], ["Ge", 0.2378, 0.4614, 0.619], ["O", 0.8995, 0.5338, 0.7707], ["O", 0.9166, 0.7725, 0.513], ["O", 0.7629, 0.8043, 0.4514], ["Ge", 0.8743, 0.8734, 0.4764], ["Si", 0.3937, 0.3445, 0.4648], ["O", 0.9732, 0.0537, 0.6483], ["O", 0.1873, 0.7389, 0.8347], ["O", 0.7128, 0.6287, 0.818], ["O", 0.9722, 0.0562, 0.918], ["O", 0.5334, 0.139, 0.6165], ["O", 0.9749, 0.5751, 0.6598], ["O", 0.2852, 0.9431, 0.5086], ["O", 0.5484, 0.9277, 0.9041], ["Ge", 0.5935, 0.2798, 0.604], ["Ge", 0.3934, 0.7931, 0.8128], ["O", 0.8779, 0.3655, 0.9887], ["O", 0.3043, 0.8791, 0.9012], ["O", 0.8282, 0.5241, 0.537], ["Ge", 0.7298, 0.8677, 0.7177], ["Ge", 0.4265, 0.8865, 0.9322], ["O", 0.1484, 0.1079, 0.7989], ["Ge", 0.8608, 0.591, 0.8156], ["Si", 0.2194, 0.9871, 0.7863], ["Ge", 0.3559, 0.3149, 0.5526], ["O", 0.3659, 0.7154, 0.6505], ["O", 0.3768, 0.8136, 0.5742], ["O", 0.0941, 0.5275, 0.5216], ["O", 0.4736, 0.1208, 0.7672], ["Ge", 0.0311, 0.4802, 0.7528], ["O", 0.985, 0.1147, 0.7361], ["O", 0.2479, 0.7504, 0.4564], ["Ge", 0.8362, 0.3823, 0.56], ["Si", 0.0587, 0.4877, 0.6839], ["O", 0.1846, 0.5928, 0.6003]]}, "definitions": "The barrier for holes is the channel's valence edge less the insulator's, and that for electrons is the insulator's conduction edge less the channel's. By our own rule, the glass's valence edge passes over one filled level for every 20 anions, which in oxides usually puts it 0.2 to 0.7 eV under the highest, and with nitrogen can put it further. Its conduction edge passes over up to as many empty levels that are spread over fewer than ten atoms.", "run_times": ["r²SCAN and HSE06 on the channel's crystal in our DFT code (8 atoms): 44 s on 16 vCPUs (Intel Xeon).", "melt, quench and vibrations of the glass with PET-MAD, 6 runs (114 atoms): 1,705 to 5,040 s each on 4 vCPUs (AMD EPYC, Intel Xeon).", "r²SCAN relaxation of the glass in our DFT code, 6 runs (114 atoms): 172 to 354 s each on 16 vCPUs (AMD EPYC, Intel Xeon).", "levels of the glass in our DFT code, once with HSE06 and twice with dielectric-dependent PBE0, 6 runs (114 atoms): 438 to 730 s each on 16 vCPUs (AMD EPYC, Intel Xeon).", "melt and quench of the insulator on the channel with PET-MAD, 10 runs (245 atoms): 631 to 1,643 s each on 16 vCPUs (AMD EPYC, Intel Xeon).", "r²SCAN relaxation of the stack in our DFT code, 10 runs (245 atoms): 333 to 1,395 s each on 16 vCPUs (AMD EPYC, Intel Xeon)."]}